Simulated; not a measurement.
{"formula": "CaMo2O4", "space_group": "Cmcm", "property": "relaxed structure and formation energy", "method": {"name": "r²SCAN+U (U = 2.7 eV on Mo)", "program": "our DFT code", "known_error": "On oxides and halides with a U in our tests, it missed measured formation enthalpies by 0.03 eV per atom and volumes by 1% on average. Its competing phases and elements may have used any of our builds. Put on one zero, their energies agreed within 0.13 meV per atom in nine of ten, but about one magnetic run in fifty ended in another state."}, "notes": ["The hull is built from a list of measured and predicted phases of these elements, in the same method. Most of those were relaxed by a learned potential and then loosely by DFT, which in a few left the potential's cell as it was.", "The energies of the metals with a U, and of O₂, F₂ and Cl₂, each have a shift that is fitted to measured formation enthalpies.", "A label such as O1 counts that element's sites, in the structure's order.", "The formation energy is relative to fcc Ca, Mo's fitted energy and O₂'s fitted energy.", "The relaxed crystal is itself among the listed phases, one from the Materials Project.", "In r²SCAN+U, our DFT code puts Mo₂O₃, of which our lists have no measured sample, 0.2 eV per Mo below a mixture of Mo and MoO₂, with the metal at its fitted energy. VASP, whose U acts on other orbitals, puts it 0.1 eV above. So the energy of a reaction in which trivalent Mo changes its valence is unsure by a few tenths of an eV per Mo, which can bear on the energy above the hull.", "Its gap is called direct or indirect in the zone of the magnetic cell, which is twice as large as the crystal's primitive cell and folds its bands.", "The gap in r²SCAN+U may be too narrow, but a U on Mo or W can also open a gap in a crystal that is really a metal.", "r²SCAN+U can choose the wrong magnetic order, or give one to a crystal that really has none."], "caution": "Some of these results are doubtful; see the notes after them.", "structure": {"cell": {"a": 3.128, "b": 10.342, "c": 10.38}, "sites": [["Ca", "4c", 0, 0.1157, 0.25], ["Mo", "8f", 0, 0.3685, 0.0698], ["O", "4a", 0, 0, 0], ["O", "4c", 0, 0.457, 0.25], ["O", "8f", 0, 0.2673, 0.6121]], "relaxed_in": "r²SCAN+U (U = 2.7 eV on Mo)", "before_relaxation": {"source": "a calculated one from the Materials Project", "space_group": "Cmcm", "cell": {"a": 3.222, "b": 10.547, "c": 10.516}, "sites": [["Ca", "4c", 0, 0.115, 0.25], ["Mo", "8f", 0, 0.3673, 0.0716], ["O", "4a", 0, 0, 0], ["O", "4c", 0, 0.462, 0.25], ["O", "8f", 0, 0.2648, 0.6108]]}}, "values": {"formation_energy_eV_per_atom": -2.356, "energy_above_hull_meV_per_atom": 31, "band_gap_eV": 3.17, "gap_is_direct": false, "least_direct_gap_eV": 3.23, "density_g_per_cm3": 5.85, "volume_Å3_per_atom": 11.99, "magnetic_order": "antiferromagnetic", "kind_of_order_is_decided_in_this_method": true, "net_moment_μB_per_formula_unit": 0.0, "dimensions_of_bonding": 3, "is_polar": false, "nearest_neighbours_Å": {"Mo–O": 2.08, "Ca–O": 2.27}, "neighbours": {"Ca": "8 O (2 at 2.27, 4 at 2.44 and 2 at 2.86 Å)", "Mo": "6 O at 2.08 to 2.20 Å [MoO₆ octahedron, angles 82 to 96°]", "O1": "4 Mo at 2.20 Å and 2 Ca at 2.86 Å", "O2": "2 Mo at 2.08 Å and 2 Ca at 2.27 Å", "O3": "3 Mo (2 at 2.15 and 1 at 2.16 Å) and 2 Ca at 2.44 Å"}, "shortest_distances_of_other_pairs_Å": {"Mo–Mo": 3.08, "Ca–Ca": 3.13, "Ca–Mo": 3.21}, "lowest_mixture_of_other_formulas": [{"formula": "CaMoO3", "space_group": "P2_1/c", "share_of_atoms": 0.714, "formation_energy_eV_per_atom": -2.637, "structure_is_from": "the Materials Project"}, {"formula": "Mo2O3", "space_group": "R-3c", "share_of_atoms": 0.238, "formation_energy_eV_per_atom": -1.926, "structure_is_by_analogy": true}, {"formula": "Mo", "share_of_atoms": 0.048}], "energy_above_that_mixture_meV_per_atom": -14}, "notes_on_the_results": {"notes": ["DFT reaches this structure both by itself and after a learned potential has taken the relaxation's first steps. No distortion of lower symmetry was looked for, except any that an order of spins or orbitals brings, so the crystal may be unstable against one.", "Through its 8 O, Ca shares faces with 2 Ca, edges with 10 Mo, and corners with 2 Ca and 4 Mo. Through its 6 O, Mo shares edges with 5 Ca and 5 Mo, and corners with 2 Ca and 3 Mo (Mo–O–Mo 128 to 180°).", "The crystal lies 31 meV per atom above another structure of this formula, one from the Materials Project in space group Pnma. That structure has a formation energy of −2.387 eV per atom and 11.9 Å³ per atom, and is listed with 28 atoms in its primitive cell. On its own mesh of k-points, that structure's gap is 3.4 eV in r²SCAN+U (a full calculation may find another magnetic order, and a gap that differs by about 1 eV).", "The lowest calculated mixture of competing phases rests on the fitted energy of Mo, with which that metal's compounds are usually off by 0.1 eV for each of its atoms, and seldom by over 0.3. Alloys and other metal-rich compounds of Mo are left out in r²SCAN+U, and one of them might lower the mixture.", "In its magnetic order, a distortion strains the crystal by up to 0.3% and shifts atoms by up to 0.02 Å, which is averaged out in the structure that is given.", "Occupations of the d shells' natural orbitals, out of 1 for each spin, with U = 2.7 eV on Mo: Mo, majority 0.99, 0.98, 0.96, 0.30, 0.28 and minority 0.27, 0.24, 0.13 × 2, 0.11.", "A U works against bonds between atoms of Mo or W, and favours moments in their place. In our tests the U stretched the Mo–Mo pairs of four halides 0.6 to 0.7 Å beyond their measured lengths, which r²SCAN alone missed by 0.2 to 0.3. It stretched two other crystals' by 0.2, and left several as they were. In this crystal, atoms of Mo or W have moments, and their polyhedra share edges or faces. Not all such neighbours really bond. But if these do, their moments, their couplings and the gap may be false, and a form with shorter bonds may be more stable. An oxide may also seem much more stable than it is: of 36 with such moments, the U lowered the energy above the hull in 28, and by over 100 meV per atom in 11."]}, "run_times": {"relaxation_and_ground_state": ["The learned potential PET-MAD, first guess at the structure, which DFT may not use (14 atoms): 15 s on 4 vCPUs (AMD EPYC).", "Our DFT code, r²SCAN+U single point, 34 runs: from 10 s (14 atoms, 80 k-points, light settings) to 56 s (14 atoms, 192 k-points, spin-polarised, light settings) on 4 vCPUs (AMD EPYC), summing to 14 min.", "Our DFT code, r²SCAN+U single point, 24 runs (spin-polarised): from 8 s (28 atoms, 48 k-points, light settings) to 29 s (28 atoms, 126 k-points) on 16 vCPUs (AMD EPYC), summing to 6.9 min.", "Our DFT code, r²SCAN+U search for the lowest filling of the orbitals, 3 runs (14 atoms, spin-polarised, light settings): from 74 s (12 k-points) to 7.5 min (24 k-points) on 4 vCPUs (AMD EPYC), summing to 16 min.", "Our DFT code, r²SCAN+U relaxation, 17 runs (spin-polarised): from 11 s (14 atoms, 108 k-points, 2 steps) to 56 s (28 atoms, 126 k-points, 8 steps) on 16 vCPUs (AMD EPYC), summing to 7.0 min.", "Our DFT code, r²SCAN+U relaxation (14 atoms, 40 k-points, spin-polarised, 6 steps): 21 s on 4 vCPUs (AMD EPYC).", "Our DFT code, r²SCAN+U single point with band energies, 3 runs (28 atoms, 126 k-points, spin-polarised): from 28 s (bands at 26 k-points) to 59 s (bands at 95 k-points) on 16 vCPUs (AMD EPYC), summing to 1.9 min.", "Together these used 6.3 vCPU-hours."]}}